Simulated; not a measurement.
{"formula": "LuHSe", "space_group": "P-6m2", "property": "relaxed structure and formation energy", "method": {"name": "r²SCAN", "program": "dft", "known_error": "On compounds other than oxides and halides in our tests, it missed measured formation enthalpies by 0.06 eV per atom and volumes by 1.6% on average. Its competing phases and elements may have used any of our builds. Put on one zero, their energies agreed within 0.13 meV per atom in nine of ten, but about one magnetic run in fifty ended in another state."}, "notes": ["A learned potential took the relaxation's first steps, and DFT finished it. No distortion of lower symmetry was looked for, except any that an order of spins or orbitals brings, so the crystal may be unstable against one.", "The hull is built from a list of measured and predicted phases of these elements, in the same method. Most of those were relaxed by a learned potential and then loosely by DFT, which in a few left the potential's cell as it was.", "The formation energy leaves out zero-point energy, which matters with so much hydrogen.", "The formation energy is relative to hcp Lu (ferromagnetic in r²SCAN, unlike the real metal; the moments lower that metal by about 25 meV per Lu atom), H₂ molecules and trigonal Se.", "The relaxed crystal is itself among the listed phases, one from the Materials Project.", "The gap in r²SCAN is typically 20 to 30% too narrow, by our tests."], "caution": "Some of these results are doubtful; see the notes after them.", "values": {"formation_energy_eV_per_atom": -1.553, "energy_above_hull_meV_per_atom": 0, "cohesive_energy_eV_per_atom": 4.62, "band_gap_eV": 1.89, "gap_is_direct": false, "least_direct_gap_eV": 2.24, "density_g_per_cm3": 9.12, "volume_Å3_per_atom": 15.47, "magnetic_order": "none", "dimensions_of_bonding": 3, "is_polar": false, "nearest_neighbours_Å": {"Lu–H": 2.16, "Lu–Se": 2.89}, "neighbours": {"Lu": "3 H at 2.16 Å and 6 Se at 2.89 Å", "H": "3 Lu at 2.16 Å", "Se": "6 Lu at 2.89 Å"}, "shortest_distances_of_other_pairs_Å": {"Lu–Lu": 3.74}, "lowest_mixture_of_other_formulas": [{"formula": "Lu2Se3", "space_group": "Fddd", "share_of_atoms": 0.556, "formation_energy_eV_per_atom": -2.096, "structure_is_from": "the Materials Project"}, {"formula": "LuH3", "space_group": "P-3c1", "share_of_atoms": 0.444, "formation_energy_eV_per_atom": -0.685, "structure_is_from": "the Materials Project"}], "energy_above_that_mixture_meV_per_atom": -84}, "structure": {"cell": {"a": 3.738, "c": 3.836}, "sites": [["Lu", "1a", 0, 0, 0], ["H", "1c", "1/3", "2/3", 0], ["Se", "1f", "2/3", "1/3", 0.5]], "relaxed_in": "r²SCAN", "before_relaxation": {"source": "a calculated one from the Materials Project", "space_group": "P-6m2", "cell": {"a": 3.733, "c": 3.823}, "sites": [["Lu", "1a", 0, 0, 0], ["H", "1c", "1/3", "2/3", 0], ["Se", "1f", "2/3", "1/3", 0.5]]}}, "notes_on_the_results": {"notes": ["Through its 3 H and 6 Se, Lu shares faces with 8 Lu, and corners with 12 Lu.", "Learned potentials relaxed some other structures of this formula and put them higher, and DFT didn't calculate them, so one may still be lower. The nearest is in space group P6_3/mmc, and is estimated to lie about 40 meV per atom higher.", "No moments survive from a start with parallel spins.", "The band gap is indirect, from A to Γ. The least direct gap lies at A."]}, "run_times": {"relaxation_and_ground_state": ["r²SCAN single point, 2 runs (3 atoms): 5 s (10×10×10 k-mesh) and 6 s (6×6×6 k-mesh, spin-polarised) on 4 vCPUs (AMD EPYC).", "r²SCAN relaxation (3 atoms, 6×6×6 k-mesh, 5 steps): 7 s on 4 vCPUs (AMD EPYC).", "r²SCAN single point with band energies, 2 runs (3 atoms, 6×6×6 k-mesh): 5 s (bands at 13 k-points) and 6 s (bands at 120 k-points) on 4 vCPUs (AMD EPYC).", "Together these used 1.9 vCPU-minutes."]}}